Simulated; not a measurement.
{"formula": "Y4RuZn", "space_group": "C2/c", "property": "electric field gradients and quadrupole couplings", "method": {"name": "r²SCAN", "program": "dft", "known_error": "In our tests on 74 crystals, none a known magnet or with a U, 83 quadrupole couplings lay typically 10% from the measured ones, but small ones can be far off, and in four salts with nearly degenerate d orbitals Fe's Mössbauer splittings were mostly 1.6 to 3 times too large."}, "notes": ["The gradients are for atoms at rest. Vzz is the tensor's principal value of largest size. A coupling is the size of eQVzz/h, for the isotope's tabulated quadrupole moment Q (Stone, IAEA, INDC(NDS)-0833, 2021). A site's number counts its element's sites in the structure's order.", "The gradients are those of the magnetic state, whose order, uneven filling of the orbitals or slight distortion can give a site a gradient or an asymmetry that the structure's symmetry forbids. Where it makes a site's atoms differ, the largest is given. An NQR line leaves out the hyperfine field of that order, which would split it."], "caution": "Some of these results are doubtful; see the notes after them.", "values": {"sites": {"Y1": {"Vzz_1e21_V_per_m2": 5.55, "asymmetry": 0.41}, "Y2": {"Vzz_1e21_V_per_m2": -4.17, "asymmetry": 0.63}, "Ru": {"Vzz_1e21_V_per_m2": 13.2, "asymmetry": 0.36, "isotope": "101Ru", "quadrupole_coupling_size_MHz": 147, "highest_NQR_line_MHz": 43.0}, "Zn": {"Vzz_1e21_V_per_m2": 2.81, "asymmetry": 0.38, "Vzz_axis": "at 63° to its shortest bond (to Y)", "isotope": "67Zn", "quadrupole_coupling_size_MHz": 8.29, "highest_NQR_line_MHz": 2.42}}}, "structure": {"cell": {"a": 8.382, "b": 12.359, "c": 6.287, "beta": 104.43}, "sites": [["Y", "8f", 0.1041, 0.1697, 0.0351], ["Y", "8f", 0.2042, 0.419, 0.4191], ["Ru", "4e", 0, 0.0027, 0.25], ["Zn", "4e", 0, 0.6303, 0.25]], "relaxed_in": "r²SCAN", "starting_structure": "a calculated one from the Alexandria database"}, "ground_state": {"method": "r²SCAN", "program": "dft", "energy_above_hull_meV_per_atom": 38, "magnetic_order": "ferromagnetic", "kind_of_order_is_decided_in_this_method": false}, "notes_on_the_results": {"notes": ["At Y1, Y2 and Ru, a coarser mesh of k-points may change the gradient by up to a quarter, or by 0.04 × 10²¹ V/m² where it is small.", "The remaining notes are on the crystal's structure and ground state.", "The magnetic order is undecided, since a rougher run with opposed spins, which are slight within the atomic spheres, ended near or below parallel spins and wasn't followed up. DFT often gives a metal weak moments that the real one lacks, so this one's may not be real."]}, "run_times": {"this_property": ["r²SCAN single point with electric field gradients, 2 runs (12 atoms, spin-polarised): 58 s (288 k-points) and 79 s (640 k-points) on 16 vCPUs (AMD EPYC)."]}}